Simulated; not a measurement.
{"property": "core-level binding energies and their shifts (XPS)", "surface": "bare CoSi₂(111), ending in a Si–Co–Si trilayer", "species": "SiH2(NEt2)2 (bis(diethylamino)silane), adsorbed whole. Its Si is bonded to 1 Co of the surface; 2 of its N are each bonded to 1 Si of the surface.", "structure_from": "r²SCAN+rVV10 in our DFT code relaxed it, after a search with a learned potential. It's the lowest structure found in which the adsorbate stays whole, but the search also met a lower product of a reaction. In that functional it lies at -2.27 eV from the clean slab and the free adsorbate.", "series": ["Core levels after adsorption of the disubstituted silanes, SiH2X2, on bare CoSi₂(111), ending in a Si–Co–Si trilayer, changing the group X", "Core levels after adsorption of SiH2(NEt2)2 on bare silicides and aluminides, changing the compound"], "slab": "The slab was cut from the bulk crystal, with 3 Si–Co–Si trilayers. The lowest is held at the bulk's places. Here its cell has 55 Si, 27 Co, 22 H, 8 C and 2 N in all, on 1.10 nm², which makes 0.91 of the added species per nm².", "definition": "A binding energy is the energy that takes one electron out of that atom's core shell, with the other electrons relaxed and the nuclei held, as in the main line of an X-ray photoelectron spectrum (XPS). It counts from the Fermi level. For a shift from a gas, the clean face's work function is added. A shift is this line less the other, so that a positive one is a higher binding energy. Its initial-state part is the change in the depth of the shell's Kohn–Sham level without a hole, and its final-state part is the rest, which is negative where the hole is better screened. Satellites, multiplets and vibrations are left out.", "method": "Plane-wave PAW DFT in VASP 6.6.1, in r²SCAN, RPBE and PBEsol, all on that one structure, with a cutoff of 450 eV, real-space projectors, Gaussian smearing of 0.15 eV, a shifted 3×3 mesh, and the Coulomb kernel cut off across the vacuum. The PAW files are Si_GW, Co, H, C and N_GW. Each energy is the difference of two self-consistent total energies, with and without the hole (ΔSCF). The hole is spherical and has no spin, and the rest of the core is frozen. The runs have no spin. The electron goes to the Fermi level. Our own classical correction, for a charge and its mirror image with the calculated dipole, takes out the repulsion of the hole's periodic images. Charges are Bader's, from critic2, and count the hole's own. They're only a rough guide to a shift, since a hole makes its atom's basin swell, and the border between two atoms of one element moves easily. So a species' gain of Bader electrons overstates what the hole draws from the slab, most of all where its atom is bonded to the surface. A bond here is a distance within about 0.4 Å of the sum of two covalent radii.", "scale": "The calculation gives only differences, so each functional is made to match one measured line of each element, which no shift depends on: Si 2p3/2 at 107.1 eV in SiH4 gas (our estimate from the 107.3 eV that Ozaki et al., 2016 give for Si 2p, which we take for the doublet's centre); N 1s at 405.52 eV in NH3 gas (as given by Jana and Herbert, 2023); C 1s at 290.84 eV in CH4 gas (as given by Wang and Chong, 2025); Co 2p3/2 at 778.06 eV from the Fermi level in CoTe₂ (as given by Shelke et al., 2025).", "known_errors": "Our lab check was on faces of metals, clean and with atoms or small molecules. r²SCAN missed 19 measured shifts of the substrate's own top atoms by 0.07 eV on average, or 20% of their mean size (RPBE by 0.06 eV and PBEsol by 0.06 eV), and by 0.1 at most, and had the right sign in 15 of the 15 of 0.2 eV or more. It missed 34 binding energies by 0.20 eV on average, or 0.05% (RPBE by 0.26 eV and PBEsol by 0.27 eV), and by 0.7 at most. In a change of those from one species or surface to another it missed by 0.29 eV, or 23% of the changes' mean size. That met our own marks. It had no case like this one, with such a species on this sort of substrate, so these values' errors may be larger. The scale of Co is set in a metallic crystal, and carries over to other materials less well. On such scales r²SCAN's binding energies of gases were off from measurements by -0.1 to +0.1 eV for Sn, -1.2 to -0.3 eV for Ti, -1.1 to -0.3 eV for Cr, +0.3 to +0.4 eV for Fe and +0.2 to +0.9 eV for Co (at most 0.3%), and no other element was tested. A distance between such a line and another element's has that error too, and shifts between like compounds should be surer. On the molecules by which we chose the PAW files, r²SCAN's shifts differed on average from those of all-electron PySCF, whose whole core relaxes, by 0.18 eV for Si (7%; 6 molecules; 0.11 eV in the final-state part alone), 0.04 eV for N (1%; 8 molecules; 0.02 eV in the final-state part alone), 0.05 eV for C (1%; 10 molecules; 0.03 eV in the final-state part alone) and 0.04 eV for Co (5%; 2 molecules; 0.17 eV in the final-state part alone). In tests on Al, Cu or Ru, a line moved by 0.02 eV on average and 0.07 at most with the holes twice as far apart, at the same coverage (6 holes, in PBEsol); by 0.01 eV on average and 0.02 at most with a finer k-mesh (6 holes, in PBEsol); by 0.04 eV on average and 0.14 at most with a cutoff of 600 eV and exact projectors (6 holes, in r²SCAN). At the top of a tall species the holes' distance moved one by 0.11 eV. No thicker slab of a metal was tested. No shift of a surface species from a free molecule was checked against measurements, and such a one also has the error of the face's vacuum level. The lines are for this coverage, and include the field of the species in the other cells. In three PBEsol tests outside metals, a quarter of the coverage moved a line by 0.14 to 0.37 eV, or 14 to 27% of the species' change to the vacuum level. A line also depends on its structure: bonds 0.02 Å shorter moved one molecule's Hf 4f by 0.22 eV.", "doubts_on_the_structure": ["It counts as whole, but has 2 Si–N bonds stretched by over 18%, and so has gone part of the way to a reaction."], "substrate": {"about": "Its own lines are of a hole in a supercell of 81 atoms of the bulk crystal, at the slab's calculated lattice. The scales' crystals have lattices of their own, so even a pure metal's line can differ a little from the one that sets its scale.", "binding_energy_eV": {"Co 2p3/2": {"r²SCAN": 778.54, "RPBE": 778.61, "PBEsol": 778.59}, "Si 2p3/2": {"r²SCAN": 99.39, "RPBE": 99.5, "PBEsol": 99.58}}, "clean_face's_work_function_eV": {"r²SCAN": 5.29, "RPBE": 5.06, "PBEsol": 5.2}, "work_function_with_the_species_in_r²SCAN_eV": 3.86}, "lines": [{"line": "Si 2p3/2", "atom": "Si1", "which_is": "Si in SiH2(NEt2)2, bonded to 2 H and 2 N, and to Co of the surface", "atoms_like_it_with_itself": 1, "bond_lengths_ang": {"H": [1.48, 1.48], "N": [2.07, 2.08], "surface Co": [2.33]}, "height_over_the_clean_face's_outermost_heavy_atom_ang": 1.8, "binding_energy_eV": {"r²SCAN": 99.85, "RPBE": 99.91, "PBEsol": 99.92}, "shifts": [{"from": "the substrate's own line", "eV": {"r²SCAN": 0.47, "RPBE": 0.41, "PBEsol": 0.34}, "initial-state_part_in_r²SCAN_eV": -0.25, "final-state_part_in_r²SCAN_eV": 0.72}, {"from": "free SiH2(NEt2)2's Si bonded to 2 H and 2 N", "eV": {"r²SCAN": -0.97, "RPBE": -1.06, "PBEsol": -0.94}, "initial-state_part_in_r²SCAN_eV": 1.63, "final-state_part_in_r²SCAN_eV": -2.6}], "in_r²SCAN": {"bader_charge_without_and_with_the_hole_e": [2.07, 1.27], "species'_gain_of_bader_electrons_with_the_hole": 0.91, "correction_for_the_hole's_images_already_included_eV": -0.02}}, {"line": "N 1s", "atom": "N2", "which_is": "N in SiH2(NEt2)2, bonded to 2 C and Si, and to Si of the surface", "atoms_like_it_with_itself": 2, "bond_lengths_ang": {"C": [1.48, 1.49], "Si": [2.07], "surface Si": [1.87]}, "height_over_the_clean_face's_outermost_heavy_atom_ang": 2.0, "binding_energy_eV": {"r²SCAN": 398.43, "RPBE": 398.48, "PBEsol": 398.63}, "shifts": [{"from": "free SiH2(NEt2)2's N bonded to 2 C and Si", "eV": {"r²SCAN": 0.19, "RPBE": 0.05, "PBEsol": 0.12}, "initial-state_part_in_r²SCAN_eV": 2.65, "final-state_part_in_r²SCAN_eV": -2.46}], "in_r²SCAN": {"bader_charge_without_and_with_the_hole_e": [-1.57, -1.36], "species'_gain_of_bader_electrons_with_the_hole": 0.51, "correction_for_the_hole's_images_already_included_eV": -0.03}}, {"line": "C 1s", "atom": "C3", "which_is": "C in SiH2(NEt2)2, bonded to 2 H, N and C", "atoms_like_it_with_itself": 4, "bond_lengths_ang": {"H": [1.09, 1.1], "N": [1.48], "C": [1.51]}, "height_over_the_clean_face's_outermost_heavy_atom_ang": 2.8, "binding_energy_eV": {"r²SCAN": 285.35, "RPBE": 285.37, "PBEsol": 285.39}, "shifts": [{"from": "free SiH2(NEt2)2's C bonded to 2 H, N and C", "eV": {"r²SCAN": -0.53, "RPBE": -0.66, "PBEsol": -0.6}, "initial-state_part_in_r²SCAN_eV": 1.42, "final-state_part_in_r²SCAN_eV": -1.95}], "in_r²SCAN": {"bader_charge_without_and_with_the_hole_e": [0.34, -0.77], "species'_gain_of_bader_electrons_with_the_hole": 0.47, "range_of_the_like_atoms'_initial-state_shifts_from_this_one_eV": [0.0, 0.07], "correction_for_the_hole's_images_already_included_eV": -0.06}}, {"line": "C 1s", "atom": "C4", "which_is": "C in SiH2(NEt2)2, bonded to 3 H and C", "atoms_like_it_with_itself": 4, "bond_lengths_ang": {"H": [1.09, 1.09, 1.09], "C": [1.51]}, "height_over_the_clean_face's_outermost_heavy_atom_ang": 3.0, "binding_energy_eV": {"r²SCAN": 284.49, "RPBE": 284.54, "PBEsol": 284.52}, "shifts": [{"from": "free SiH2(NEt2)2's C bonded to 3 H and C", "eV": {"r²SCAN": -0.43, "RPBE": -0.57, "PBEsol": -0.5}, "initial-state_part_in_r²SCAN_eV": 1.38, "final-state_part_in_r²SCAN_eV": -1.81}], "in_r²SCAN": {"bader_charge_without_and_with_the_hole_e": [0.0, -1.11], "species'_gain_of_bader_electrons_with_the_hole": 0.42, "range_of_the_like_atoms'_initial-state_shifts_from_this_one_eV": [0.0, 0.19], "correction_for_the_hole's_images_already_included_eV": -0.09}}, {"line": "Co 2p3/2", "atom": "Co5", "which_is": "surface Co bonded to 7 Si, and to Si of the species", "atoms_like_it_with_itself": 1, "bond_lengths_ang": {"Si": "2.29 to 2.43", "species Si": [2.33]}, "height_over_the_clean_face's_outermost_heavy_atom_ang": -0.4, "binding_energy_eV": {"r²SCAN": 778.64, "RPBE": 778.68, "PBEsol": 778.67}, "shifts": [{"from": "the substrate's own line", "eV": {"r²SCAN": 0.1, "RPBE": 0.08, "PBEsol": 0.07}, "initial-state_part_in_r²SCAN_eV": 0.15, "final-state_part_in_r²SCAN_eV": -0.05}], "in_r²SCAN": {"bader_charge_without_and_with_the_hole_e": [-1.1, -0.83], "correction_for_the_hole's_images_already_included_eV": 0.0}}, {"line": "Si 2p3/2", "atom": "Si6", "which_is": "surface Si bonded to 3 Co and 2 Si, and to N of the species", "atoms_like_it_with_itself": 2, "bond_lengths_ang": {"Co": [2.28, 2.3, 2.31], "Si": [2.57, 2.62], "species N": [1.86]}, "height_over_the_clean_face's_outermost_heavy_atom_ang": 0.1, "binding_energy_eV": {"r²SCAN": 99.47, "RPBE": 99.56, "PBEsol": 99.64}, "shifts": [{"from": "the substrate's own line", "eV": {"r²SCAN": 0.09, "RPBE": 0.07, "PBEsol": 0.06}, "initial-state_part_in_r²SCAN_eV": 0.06, "final-state_part_in_r²SCAN_eV": 0.03}], "in_r²SCAN": {"bader_charge_without_and_with_the_hole_e": [1.06, 0.19], "correction_for_the_hole's_images_already_included_eV": 0.0}}], "agreement_of_the_functionals": {"shifts_whose_sign_they_agree_on": 4, "shifts_whose_sign_they_disagree_on": 0, "other_shifts_within_0.1_eV_of_zero_in_one_or_more": 3, "their_mean_span": "0.10 eV, or 25% of the shifts' mean size"}, "clean_face's_top_atoms'_binding_energies_in_r²SCAN_eV": ["Si bonded to 3 Co and 3 Si, 0.0 Å deep: 98.54", "Co bonded to 7 Si, 0.7 Å deep: 778.24", "Si bonded to 4 Co and 3 Si, 1.4 Å deep: 99.23", "Si bonded to 4 Co, 2.9 Å deep: 99.33"], "structure": {"about": "In Å, with z along the outward normal. The atoms with lines are numbered, and the rest of the species and the slab's nearest atoms follow.", "cell_ang": [[11.259, 0.0, 0.0], [-5.629, 9.75, 0.0], [0.0, 0.0, 23.0]], "atoms": ["Si1 0.00 0.00 0.00", "N2 1.18 -1.70 0.17", "C3 -0.03 2.78 0.98", "C4 -0.59 4.18 1.17", "Co5 -0.58 -0.33 -2.23", "Si6 -0.71 1.91 -1.69", "H -0.87 -0.49 1.09", "H 1.25 0.72 0.35", "C -2.36 1.52 2.20", "C -2.26 1.75 0.70", "N -0.87 1.88 0.17", "H -1.78 0.66 2.53", "H -2.04 2.39 2.78", "H -3.40 1.34 2.44", "H -2.72 0.91 0.18", "H -2.83 2.64 0.43", "H 0.15 2.30 1.94", "H 0.94 2.85 0.48", "H -1.55 4.17 1.68", "H -0.72 4.68 0.21", "H 0.11 4.77 1.76", "C 0.12 -2.81 2.20", "C 0.37 -2.83 0.70", "C 2.39 -1.43 0.99", "C 3.30 -2.62 1.17", "H -0.34 -1.87 2.53", "H 1.02 -2.97 2.78", "H -0.58 -3.62 2.43", "H 0.85 -3.77 0.42", "H -0.59 -2.81 0.17", "H 2.93 -0.62 0.49", "H 2.05 -1.04 1.95", "H 3.68 -2.98 0.21", "H 4.17 -2.32 1.77", "H 2.81 -3.45 1.68", "Si 1.29 -1.57 -1.69", "Co -2.56 2.87 -2.62", "Si -2.52 -1.46 -1.75", "Co 1.21 2.88 -2.49", "Si 1.23 0.71 -3.21", "Si -0.65 -2.48 -3.19", "Si -2.47 0.67 -3.19", "Si -0.63 -0.36 -4.66", "Si -0.64 3.96 -3.24", "Si -0.66 -4.73 -1.90", "Si -4.43 1.79 -1.90", "Si -2.55 5.03 -2.00", "Si -4.38 -4.69 -1.85", "Si -6.26 -1.45 -1.85", "Co -8.16 -0.39 -2.49", "Co -4.42 6.10 -2.62", "Si 3.10 1.79 -1.85", "Co -0.64 6.13 -2.53", "Co -2.51 -3.60 -2.44", "Co -4.37 -0.38 -2.44", "Si -8.15 -2.54 -3.24"]}, "run_times": ["the ground state of a slab in VASP, in PBEsol and then RPBE and then r²SCAN (114 atoms): 3,784 s on 16 vCPUs (AMD EPYC).", "a core hole of a slab in VASP, in PBEsol and then RPBE and then r²SCAN, 6 runs (114 atoms): 1,459 to 2,392 s each on 16 vCPUs (AMD EPYC, Intel Xeon)."]}